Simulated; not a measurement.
{"film": "amorphous Ga–Zn oxide (Ga:Zn = 1:2)", "defect": "an oxygen vacancy", "method": "Plane-wave PAW DFT in VASP 6.6.1, with the potentials In_d, Ga_d_GW, Zn, O and H, at 450 eV, in a periodic amorphous cell of about 72 metal atoms, made self-consistent at the one k-point (¼, ¼, ¼). Each run begins with a rough one in PBEsol, which in a charged cell gives a BRMIX warning, as it starts from neutral atoms. Every run is a single point at a structure that r²SCAN relaxed in our DFT code, in a cell that a learned potential had quenched. A defect's structure is a minimum from a search about one site. It needn't be the lowest there, nor its charge the stable one. The cell has one defect for about 100 O, and a uniform background cancels any charge. Its O are matched to the perfect film's by the least movement, which also names any vacant site, and a distance from the defect is from the nearest of that site and its H. r²SCAN and LAK are meta-GGAs, and HSE06 is a screened hybrid. A shift is a core electron's binding energy, as XPS sees it, less its element's mean in the perfect cell. An initial-state shift has no hole, and is that of the depth of r²SCAN's 1s level, for the metals too. A shift with the hole comes from the cost in total energy of taking an electron from one atom's O 1s, In 3d, Ga 2p or Zn 2p shell and out of the cell, while the valence electrons relax, without spin, and the atoms and the other core electrons are held. That cost less the 1s level's depth is set against its mean over eight O, or two atoms of that metal, drawn at random from the perfect cell, and the difference is added to the initial-state shift. A defect's cell is aligned with the perfect one on the levels of the half of the atoms that lie furthest from the defect. The atoms described are any hydroxyl's O, the nearest metal to any H on metal and, where electrons are trapped, the nearby metal or pair of metals whose spheres gain most s electrons in r²SCAN. Beside an H, those must also match the metals that hold the electrons in our DFT code. If that leaves no O or no metal, the most changed one is added, which is that within 4 Å whose 1s level the defect moves most, up or down. In, Ga and Zn count as bonded to O within 2.65, 2.35 and 2.5 Å, and to H within 2.45, 2.2 and 2.25, and H to O within 1.3.", "film's_making": "The film is modelled by 7 cubic, periodic and stoichiometric cells of 156 atoms, with no surface and no hydrogen of their own. A learned potential cooled each from a melt, at 30 K/ps from 1,900 to 700 K, at no pressure. Most compositions were cooled more slowly, but those like this one then tend to crystallise. 1 more of this film's cells was dropped for beginning to crystallise. r²SCAN relaxed the cells to zero pressure, though a cube keeps a shear stress of about 1 GPa, and aged them: it put a vacancy (neutral, and +2) or a proton at each O, or a hydride beside each metal atom, relaxed, undid that and relaxed again, and kept any form that was over 0.04 eV lower with no O–O or metal–metal bond. A wider search can still find lower ones. A sputtered or ALD film isn't made so, and its structure may differ.", "known_errors": "An initial-state shift can have the wrong sign beside a defect: in our first 450 or so defects, r²SCAN's hole added 0.4 to 1.0 eV at a hydroxyl, and took 0.3 to 1.0 eV from a metal with trapped electrons, 0.2 ± 0.1 from a hydride's metal and 0.1 ± 0.2 from an O beside a vacancy. Beside a charged defect that was alone, with no free carriers, the shifts would be roughly 0.2 eV higher for each positive charge and lower for each negative one, which can be 100% of them, and that isn't added. The few drawn atoms leave the zero of the shifts with a hole unsure by about 0.04 eV, or 8% of a shift of 0.5 eV. In five defects' cells, a cutoff of 600 eV or four k-points moved r²SCAN's shifts by at most 0.01 eV, or 2% of their mean size. Between gases, such shifts were within about 5% of those of PySCF with all electrons, though each metal had only two or three gases. No larger cell was tried, and no second code has repeated a film.", "lab_check": "Against hydroxyls' measured O 1s shifts in eight crystalline hydroxides and oxyhydroxides, r²SCAN's were 14% (0.16 eV) off on average, mostly too small, which passes our bar of 25%. LAK's and HSE06's were 12% off. In amorphous InGaZnO₄, ZnGa₂O₄ and ZnAl₂O₄, seven separations of O 1s from a metal's line, less the same in that metal's own oxide, were 92% (0.23 eV) off in r²SCAN, which misses that bar, though the sources themselves scatter by 0.1 to 0.3 eV. The shifts of metal–metal bonds in GaSe and InSe had the right sign and were 33% too small, but are too few for a test. No shift at a vacancy or a hydride was checked.", "series": "XPS shifts: oxygen vacancies in amorphous Ga–Zn oxide (Ga:Zn = 1:2)", "cell": {"name": "cell 5, site 126", "atoms_with_no_defect": "Ga24 Zn48 O84", "side_Å": 12.67, "film's_density_g/cm³": 5.14}, "charge": "0", "metals_about_the_vacant_site_in_the_perfect_film": "GaZn2", "atoms_within_4_Å_of_the_defect_or_described_below,_by_their_numbers_in_this_cell,_xyz_in_Å": "the vacant site: 0.00 0.00 0.00; Zn 60: -0.43 1.01 0.69; Ga 8: 1.35 0.16 -0.80; Zn 70: 0.24 -1.95 0.99; O 146: -2.31 0.52 0.65; O 108: 1.83 -1.67 0.00; O 127: 0.61 1.46 -2.23; O 77: -0.47 2.01 2.35; O 118: -0.74 -1.73 2.57; O 131: 3.04 0.93 -0.53; Zn 50: -2.27 -0.39 2.46; Ga 10: -1.13 2.10 -2.44; O 107: 2.18 -0.56 -2.61; Zn 26: -3.30 -1.03 -0.02; O 126: -2.38 -2.34 -1.16; O 89: -2.64 1.05 -2.26; Zn 51: -3.04 1.95 -0.50; O 79: -1.49 3.18 -0.96; Zn 62: -1.22 -2.23 -2.72; O 110: -0.02 -3.78 0.21; Ga 7: 3.42 1.71 1.09; Zn 58: 1.54 -3.55 -1.01", "atoms": [{"line": "O 1s of atom 79", "is": "the most changed O within 4 Å", "neighbours_(and_how_many_O_each_metal_has)": "Ga at 1.87 Å (4 O), Zn at 1.90 Å (4 O), Zn at 2.03 Å (4 O)", "from_the_defect_Å": 3.64, "in_the_perfect_film": "Ga at 1.91 Å (4 O), Zn at 1.97 Å (4 O), Zn at 2.09 Å (4 O), Zn at 2.21 Å (4 O)", "moved_from_there_Å": 0.21, "initial-state_shift_in_r²SCAN_eV": -0.59, "of_which_the_change_from_the_perfect_film_eV": -0.65, "shift_with_the_hole_eV": {"r²SCAN": -0.69, "LAK": -0.7, "HSE06": -0.74}}, {"line": "Zn 2p of atom 60", "is": "a metal with a share of the trapped electrons", "neighbours": "O at 1.94 and 1.94 Å; nearest metal Ga at 2.47 Å", "from_the_defect_Å": 1.29, "in_the_perfect_film": "O at 1.91, 1.92, 1.99 and 2.09 Å; nearest metal Zn at 2.70 Å", "moved_from_there_Å": 0.75, "s_electrons_gained_in_r²SCAN": 0.12, "initial-state_shift_in_r²SCAN_eV": 0.69, "of_which_the_change_from_the_perfect_film_eV": 1.22, "shift_with_the_hole_eV": {"r²SCAN": 0.04, "LAK": 0.03, "HSE06": -0.03}}, {"line": "Ga 2p of atom 8", "is": "a metal with a share of the trapped electrons", "neighbours": "O at 1.88, 2.06, 2.07 and 2.12 Å; nearest metal Zn at 2.47 Å", "from_the_defect_Å": 1.58, "in_the_perfect_film": "O at 1.81, 1.86, 1.96, 2.00 and 2.08 Å; nearest metal Ga at 2.84 Å", "moved_from_there_Å": 0.32, "s_electrons_gained_in_r²SCAN": 0.09, "initial-state_shift_in_r²SCAN_eV": 0.25, "of_which_the_change_from_the_perfect_film_eV": 0.42, "shift_with_the_hole_eV": {"r²SCAN": -0.23, "LAK": -0.19, "HSE06": -0.26}}], "other_atoms_within_4_Å": {"columns": "the atom (and its neighbours), its distance from the defect in Å, its initial-state shift in r²SCAN, and the change in that from the perfect film, in eV", "rows": ["Zn 70 (3 O, was 4 O) 2.20 0.99 1.04", "O 146 (Zn4) 2.46 -0.38 0.41", "O 108 (GaZn3) 2.48 0.09 0.43", "O 127 (Ga3) 2.73 -0.20 -0.01", "O 77 (GaZn2) 3.13 -0.26 0.06", "O 118 (Zn4) 3.19 0.70 0.35", "O 131 (Ga2Zn) 3.22 -0.01 -0.08", "Zn 50 (4 O) 3.37 -0.34 0.11", "Ga 10 (4 O) 3.41 -0.49 -0.30", "O 107 (Ga3) 3.45 0.23 -0.11", "Zn 26 (4 O) 3.46 -0.54 0.10", "O 126 (Zn4) 3.53 0.02 0.03", "O 89 (GaZn2) 3.63 -0.81 -0.32", "Zn 51 (4 O) 3.64 -0.58 -0.32", "Zn 62 (4 O) 3.72 -0.06 -0.04", "O 110 (Zn4) 3.79 0.30 0.12", "Ga 7 (4 O) 3.97 0.18 -0.05", "Zn 58 (5 O) 4.00 0.03 0.14"]}, "initial-state_shifts_in_r²SCAN_of_the_cell's_83_O": {"mean_change_from_the_perfect_film_of_the_11_within_4_Å_eV": 0.02, "greatest_eV": {"here": 0.82, "at_the_same_sites_in_the_perfect_film": 0.82}, "number_over_+0.8_eV": {"here": 1, "at_the_same_sites_in_the_perfect_film": 1}}, "mean_seconds_for_one_hole_on_16_vCPUs,_with_the_last_two_starting_from_r²SCAN's_orbitals": {"the start in PBEsol": 249, "r²SCAN": 313, "LAK": 316, "HSE06": 2457}, "run_times": ["r²SCAN ground state, with core levels and field gradients, in VASP, 2 runs (155 to 156 atoms): 606 to 637 s each on 16 vCPUs (AMD EPYC).", "single points with a core hole in r²SCAN, then LAK, then HSE06, in VASP, 3 runs (155 atoms): 2,154 to 4,009 s each on 16 vCPUs (AMD EPYC).", "LAK ground state, with core levels and field gradients, in VASP (155 atoms): 1,016 s on 16 vCPUs (AMD EPYC).", "HSE06 ground state, with core levels and field gradients, in VASP (155 atoms): 2,613 s on 16 vCPUs (Intel Xeon)."]}